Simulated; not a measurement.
{"formula": "Hg7SnP4Br6", "space_group": "P2_13", "property": "electric field gradients and quadrupole couplings", "method": {"name": "r²SCAN+rVV10", "program": "dft", "known_error": "These runs use's own PAW data, which differ from the ground state's."}, "notes": ["The gradients are for atoms at rest. Vzz is the tensor's principal value of largest size. A coupling is the size of eQVzz/h, for the isotope's tabulated quadrupole moment Q (Stone, IAEA, INDC(NDS)-0833, 2021). A site's number counts its element's sites in the structure's order.", "Spin–orbit coupling is left out, which can move the gradients at and beside Hg and Sn. In our tests it moved some heavy elements' by next to nothing, and Bi's in Bi₂Se₃ by over half.", "The remaining notes are on the crystal's structure and ground state.", "The gap in r²SCAN+rVV10 is typically 20 to 30% too narrow, by our tests."], "values": {"sites": {"Hg1": {"Vzz_1e21_V_per_m2": -87.5, "asymmetry": 0.0, "Vzz_axis": "along ⟨111⟩ (towards a neighbouring P)", "isotope": "201Hg", "quadrupole_coupling_size_MHz": 819, "highest_NQR_line_MHz": 410}, "Hg2": {"Vzz_1e21_V_per_m2": -71.0, "asymmetry": 0.12, "Vzz_axis": "towards a neighbouring P", "isotope": "201Hg", "quadrupole_coupling_size_MHz": 664, "highest_NQR_line_MHz": 333}, "Hg3": {"Vzz_1e21_V_per_m2": -65.2, "asymmetry": 0.23, "Vzz_axis": "towards a neighbouring P", "isotope": "201Hg", "quadrupole_coupling_size_MHz": 611, "highest_NQR_line_MHz": 308}, "Sn": {"Vzz_1e21_V_per_m2": -10.8, "asymmetry": 0.0}, "P1": {"Vzz_1e21_V_per_m2": -1.44, "asymmetry": 0.0}, "P2": {"Vzz_1e21_V_per_m2": 4.73, "asymmetry": 0.0}, "P3": {"Vzz_1e21_V_per_m2": 4.79, "asymmetry": 0.0}, "P4": {"Vzz_1e21_V_per_m2": -1.31, "asymmetry": 0.0}, "Br1": {"Vzz_1e21_V_per_m2": 7.06, "asymmetry": 0.56, "isotope": "79Br", "quadrupole_coupling_size_MHz": 52.7, "highest_NQR_line_MHz": 27.7}, "Br2": {"Vzz_1e21_V_per_m2": 18.2, "asymmetry": 0.29, "isotope": "79Br", "quadrupole_coupling_size_MHz": 136, "highest_NQR_line_MHz": 69.0}}}, "structure": {"cell": {"a": 12.534}, "sites": [["Hg", "4a", 0.0395, 0.0395, 0.0395], ["Hg", "12b", 0.0039, 0.752, 0.9301], ["Hg", "12b", 0.0765, 0.3204, 0.0961], ["Sn", "4a", 0.7605, 0.7605, 0.7605], ["P", "4a", 0.1493, 0.1493, 0.1493], ["P", "4a", 0.4305, 0.4305, 0.4305], ["P", "4a", 0.5309, 0.5309, 0.5309], ["P", "4a", 0.9299, 0.9299, 0.9299], ["Br", "12b", 0.0224, 0.7575, 0.6811], ["Br", "12b", 0.0564, 0.7979, 0.1907]], "relaxed_in": "r²SCAN+rVV10", "starting_structure": "a measured one from the Crystallography Open Database"}, "ground_state": {"method": "r²SCAN+rVV10", "program": "dft", "energy_above_hull_meV_per_atom": 0, "magnetic_order": "none"}, "notes_on_the_results": {"notes": ["We haven't compared a gradient at Hg1, Hg2 and Hg3 with measurement, so the known error doesn't cover it."]}, "run_times": {"this_property": ["r²SCAN+rVV10 single point with electric field gradients (72 atoms, 3×3×3 k-mesh): 3.6 min on 4 vCPUs (Intel Xeon)."]}}